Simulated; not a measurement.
{"formula": "Li2InVF6", "space_group": "P1", "property": "electric field gradients and quadrupole couplings", "method": {"name": "r²SCAN+U (U = 1 eV on V)", "program": "dft", "known_error": "In our tests on 74 crystals, none a known magnet or with a U, 83 quadrupole couplings lay typically 10% from the measured ones, but small ones can be far off, and in four salts with nearly degenerate d orbitals Fe's Mössbauer splittings were mostly 1.6 to 3 times too large."}, "notes": ["The gradients are for atoms at rest. Vzz is the tensor's principal value of largest size. A coupling is the size of eQVzz/h, for the isotope's tabulated quadrupole moment Q (Stone, IAEA, INDC(NDS)-0833, 2021). A site's number counts its element's sites in the structure's order.", "Spin–orbit coupling is left out, which can move the gradients at and beside In. In our tests it moved some heavy elements' by next to nothing, and Bi's in Bi₂Se₃ by over half.", "The gradients are those of the magnetic state, whose order, uneven filling of the orbitals or slight distortion can give a site a gradient or an asymmetry that the structure's symmetry forbids. Where it makes a site's atoms differ, the largest is given. An NQR line leaves out the hyperfine field of that order, which would split it.", "The remaining notes are on the crystal's structure and ground state.", "In our tests on five chlorides and bromides, the gap in r²SCAN with a U was up to 1.5 eV too narrow. We have tested no fluoride, whose gap may be several eV too narrow.", "r²SCAN+U can choose the wrong magnetic order, or give one to a crystal that really has none."], "caution": "Some of these results are doubtful; see the notes after them.", "structure": {"cell": {"a": 5.314, "b": 5.733, "c": 5.793, "alpha": 63.49, "beta": 63.16, "gamma": 84.27}, "sites": [["Li", "1a", 0, 0, 0], ["Li", "1a", 0.2427, 0.4243, 0.1031], ["In", "1a", 0.2786, 0.7545, 0.4369], ["V", "1a", 0.5954, 0.1241, 0.5992], ["F", "1a", 0.3035, 0.2711, 0.8568], ["F", "1a", 0.3097, 0.8054, 0.8676], ["F", "1a", 0.3927, 0.2195, 0.366], ["F", "1a", 0.7642, -0.0019, 0.853], ["F", "1a", 0.8341, 0.9366, 0.3783], ["F", "1a", 0.8593, 0.4281, 0.3368]], "relaxed_in": "r²SCAN+U (U = 1 eV on V)", "starting_structure": "a calculated one from the Alexandria database"}, "values": {"sites": {"Li1": {"Vzz_1e21_V_per_m2": 0.131, "asymmetry": 0.96, "isotope": "7Li", "quadrupole_coupling_size_MHz": 0.127, "highest_NQR_line_MHz": 0.073}, "Li2": {"Vzz_1e21_V_per_m2": 0.09, "asymmetry": 0.62, "isotope": "7Li", "quadrupole_coupling_size_MHz": 0.087, "highest_NQR_line_MHz": 0.046}, "In": {"Vzz_1e21_V_per_m2": 3.13, "asymmetry": 0.48, "Vzz_axis": "at 74° to its shortest bond (to F)", "isotope": "115In", "quadrupole_coupling_size_MHz": 58.5, "highest_NQR_line_MHz": 9.56}, "V": {"Vzz_1e21_V_per_m2": -9.52, "asymmetry": 0.04, "isotope": "51V", "quadrupole_coupling_size_MHz": 12.0, "highest_NQR_line_MHz": 2.56}, "F1": {"Vzz_1e21_V_per_m2": 5.17, "asymmetry": 0.28}, "F2": {"Vzz_1e21_V_per_m2": 4.46, "asymmetry": 0.32}, "F3": {"Vzz_1e21_V_per_m2": 5.85, "asymmetry": 0.89}, "F4": {"Vzz_1e21_V_per_m2": 6.26, "asymmetry": 0.54}, "F5": {"Vzz_1e21_V_per_m2": 5.86, "asymmetry": 0.49}, "F6": {"Vzz_1e21_V_per_m2": 5.93, "asymmetry": 0.52}}}, "ground_state": {"method": "r²SCAN+U", "program": "dft", "energy_above_hull_meV_per_atom": 72, "magnetic_order": "ferromagnetic", "kind_of_order_is_decided_in_this_method": false}, "notes_on_the_results": {"notes": ["By Löwdin's projections, In's p orbital along the axis of Vzz holds 0.15 electrons, and the two across it 0.21 each on average. These counts move charge from anions to cations, so they compare only between sites with like neighbours, and to about 0.03 electron. In our tests an imbalance of under 0.2 electron followed the gradient poorly.", "Where the asymmetry is near 1, Vzz's sign and axis say little.", "The remaining notes are on the crystal's structure and ground state.", "The magnetic order is undecided, since the lowest states are too close to rank with confidence.", "The gap depends on the order: in r²SCAN+U and on the same k-points, another state, with opposed spins and no net moment, has a gap that is 0.08 eV wider.", "The electrons with a U may settle in several states, and this is the lowest that a search found in this cell."]}, "run_times": {"this_property": ["r²SCAN+U single point with electric field gradients (10 atoms, 294 k-points, spin-polarised): 44 s on 16 vCPUs (Intel Xeon).", "r²SCAN+U single point (10 atoms, 294 k-points, spin-polarised): 51 s on 16 vCPUs (Intel Xeon).", "Together these used 25 vCPU-minutes."]}}